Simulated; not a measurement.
{"formula": "Co2Mn3Cr(PO4)6", "space_group": "P1", "property": "orbital make-up of the electronic states", "method": {"name": "r²SCAN+U (U = 2.3 eV on Co, 1.7 eV on Mn and 1 eV on Cr), with Löwdin's projections of the states", "program": "our DFT code", "known_error": "In our tests on eleven compounds of Cr to Ni, VASP's U, which acts on other orbitals than our DFT code's, gave the d states 1 to 9 points more of the valence edge, in one made the lowest empty state another band's, and moved the d states' centre up by up to 0.4 eV and the anion's p down by up to 0.6 in the five where those were compared, while another choice of orbitals often changes a share by 10 to 60% of itself."}, "notes": ["Our DFT code projects the states on free atoms' orbitals, made orthogonal by Löwdin's method, and our own script averages over energy, so counts and shares are approximate.", "A shell's centre is the mean energy of the middle 80% of its filled states, over all its element's atoms, and its marks are the means around their 10% and 90% points. Its count includes its share of the bonds, so a formally empty shell has one too.", "What a shell has below the lowest energy that is counted, as in the 2s bands of N, O and F, is left out, so its count can be short.", "Energies are from the valence-band top, and states are counted down to −12 eV. A shell may have gaps between its marks, so its centre is a mean and needn't be a level. Weight in a distant band can pull a mark far out, and the centre too.", "The U lowers the filled states of the shell that it acts on and raises the empty ones, so these figures depend on its size.", "The shares of the highest filled and the lowest empty state are means over any states that are degenerate with them. Those within 0.3 eV can differ, since a flatter band nearby can outweigh that state.", "The rest of the states lies in shells that aren't named, such as most elements' outer s, or in no orbital, as between the atoms. Most metals' empty p shells aren't projected on, so their neighbours' counts and shares take in part of that weight.", "The remaining notes are on the crystal's structure and ground state.", "In our tests on oxides, the gap in r²SCAN with a U missed measured ones by 0.5 eV on average, and was about as often too wide as too narrow.", "r²SCAN+U can choose the wrong magnetic order, or give one to a crystal that really has none.", "With a U, an order of the d orbitals can distort a crystal far more than it really does."], "caution": "The crystal's structure or ground state is in some doubt; see the notes after the results.", "structure": {"cell": {"a": 8.292, "b": 8.364, "c": 8.408, "alpha": 119.55, "beta": 90.29, "gamma": 119.17}, "sites": [["Co", "1a", 0, 0, 0], ["Co", "1a", 0.4962, 0.9946, 0.4944], ["Mn", "1a", 0.134, 0.7083, 0.8524], ["Mn", "1a", 0.6393, 0.7129, 0.3552], ["Mn", "1a", 0.8541, 0.2791, 0.137], ["Cr", "1a", 0.3561, 0.2771, 0.6365], ["P", "1a", 0.0361, 0.7812, 0.5322], ["P", "1a", 0.2467, 0.4953, 0.0376], ["P", "1a", 0.4594, 0.2145, 0.25], ["P", "1a", 0.5385, 0.7895, 0.7478], ["P", "1a", 0.7462, 0.496, 0.9579], ["P", "1a", 0.9488, 0.1984, 0.4491], ["O", "1a", 0.0437, 0.8098, 0.7293], ["O", "1a", 0.0783, 0.3148, 0.057], ["O", "1a", 0.1119, 0.1749, 0.4821], ["O", "1a", 0.1937, 0.6312, 0.0093], ["O", "1a", 0.2374, 0.9592, 0.55], ["O", "1a", 0.2614, 0.0536, 0.0927], ["O", "1a", 0.3025, 0.3665, 0.8779], ["O", "1a", 0.3767, 0.8177, 0.8029], ["O", "1a", 0.4081, 0.6693, 0.2398], ["O", "1a", 0.4477, 0.1721, 0.4102], ["O", "1a", 0.507, 0.5744, 0.6945], ["O", "1a", 0.513, 0.4485, 0.3315], ["O", "1a", 0.5618, 0.8274, 0.5818], ["O", "1a", 0.5859, 0.3138, 0.7603], ["O", "1a", 0.6153, 0.1806, 0.1746], ["O", "1a", 0.6757, 0.6091, 0.1168], ["O", "1a", 0.7406, 0.9757, 0.9129], ["O", "1a", 0.7446, 0.0059, 0.4196], ["O", "1a", 0.8169, 0.377, 0.9962], ["O", "1a", 0.8808, 0.818, 0.4954], ["O", "1a", 0.9113, 0.6853, 0.9492], ["O", "1a", 0.9334, 0.168, 0.2487], ["O", "1a", 0.9673, 0.4049, 0.6042], ["O", "1a", 0.9942, 0.5571, 0.371]], "relaxed_in": "r²SCAN+U (U = 2.3 eV on Co, 1.7 eV on Mn and 1 eV on Cr)", "starting_structure": "a calculated one from the Materials Project"}, "values": {"filled_shells": {"Co 3d": {"electrons_per_atom": 7.1, "centre_eV": -3.23, "lower_mark_eV": -5.9, "upper_mark_eV": -1.2}, "Mn 3d": {"electrons_per_atom": 4.8, "centre_eV": -4.79, "lower_mark_eV": -7.7, "upper_mark_eV": -1.7}, "Cr 3d": {"electrons_per_atom": 4.0, "centre_eV": -2.46, "lower_mark_eV": -6.5, "upper_mark_eV": -0.3}, "P 3p": {"electrons_per_atom": 1.0, "centre_eV": -6.15, "lower_mark_eV": -7.8, "upper_mark_eV": -3.1}, "O 2p": {"electrons_per_atom": 5.0, "centre_eV": -3.98, "lower_mark_eV": -7.9, "upper_mark_eV": -1.4}}, "shares_within_0.3_eV_of_the_valence_band_top_percent": {"O 2p": 47, "Mn 3d": 29, "Cr 3d": 16, "P 3p": 1, "Co 3d": 1, "the rest": 5}, "shares_within_0.3_eV_of_the_conduction_band_bottom_percent": {"Mn 3d": 56, "O 2p": 30, "P 3p": 2, "Cr 3d": 1, "the rest": 11}, "shares_of_the_highest_filled_state_percent": {"O 2p": 51, "Mn 3d": 42, "P 3p": 1, "Co 3d": 1, "the rest": 5}, "shares_of_the_lowest_empty_state_percent": {"Mn 3d": 61, "O 2p": 24, "P 3p": 3, "the rest": 12}, "other_spins_edge_below_the_valence_band_top_eV": 0.26, "other_spins_edge_above_the_conduction_band_bottom_eV": 0.24, "top_and_bottom_have_opposite_spins": false}, "ground_state": {"method": "r²SCAN+U", "program": "our DFT code", "energy_above_hull_meV_per_atom": 24, "magnetic_order": "ferrimagnetic", "kind_of_order_is_decided_in_this_method": false}, "notes_on_the_results": {"notes": ["The remaining notes are on the crystal's structure and ground state.", "The crystal's relaxation began in space group R3 with 36 atoms in the primitive cell, and didn't keep that symmetry.", "The magnetic order is undecided, since the lowest states are too close to rank with confidence.", "In rougher runs, whose k-points may differ, another magnetic order lies only 2.3 meV per Co or Mn or Cr atom above the one that is given, and has a gap in r²SCAN+U that is about 0.3 eV wider.", "The electrons with a U may settle in several states, and this is the lowest that a search found in this cell."]}, "run_times": {"this_property": ["Our DFT code, r²SCAN+U single point with density of states (36 atoms, 5×5×5 k-mesh, 576-point k-mesh for the density of states, spin-polarised): 14 min on 16 vCPUs (AMD EPYC)."]}}